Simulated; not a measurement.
{"formula": "Sr2InNbO6", "space_group": "P2_1/c", "property": "electric field gradients and quadrupole couplings", "method": {"name": "r²SCAN", "program": "dft", "known_error": "In our tests on 74 crystals, 83 quadrupole couplings of various elements lay typically 10% from the measured ones, and within 25% four times in five, though small ones can be far off."}, "notes": ["The gradients are for atoms at rest. Vzz is the tensor's principal value of largest size. A coupling is the size of eQVzz/h, for the isotope's tabulated quadrupole moment Q (Stone, IAEA, INDC(NDS)-0833, 2021). A site's number counts its element's sites in the structure's order.", "Spin–orbit coupling is left out, which can move the gradients at and beside In. In our tests it moved some heavy elements' by next to nothing, and Bi's in Bi₂Se₃ by over half.", "The remaining notes are on the crystal's structure and ground state.", "In a wide-gap oxide of Ti, V, Nb, Ta, Mo or W, the gap in r²SCAN is typically 0 to 15% below the measured edge of absorption, by our tests."], "caution": "The crystal's structure or ground state is in some doubt; see the notes after the results.", "values": {"sites": {"Sr": {"Vzz_1e21_V_per_m2": -4.28, "asymmetry": 0.57, "isotope": "87Sr", "quadrupole_coupling_size_MHz": 31.6, "highest_NQR_line_MHz": 5.13}, "In": {"Vzz_1e21_V_per_m2": 0.9, "asymmetry": 0.4, "Vzz_axis": "at 61° to its shortest bond (to O)", "isotope": "115In", "quadrupole_coupling_size_MHz": 16.8, "highest_NQR_line_MHz": 2.77}, "Nb": {"Vzz_1e21_V_per_m2": 0.8, "asymmetry": 0.65, "isotope": "93Nb", "quadrupole_coupling_size_MHz": 6.18, "highest_NQR_line_MHz": 0.993}, "O1": {"Vzz_1e21_V_per_m2": 3.33, "asymmetry": 0.37, "isotope": "17O", "quadrupole_coupling_size_MHz": 2.06, "highest_NQR_line_MHz": 0.603}, "O2": {"Vzz_1e21_V_per_m2": 3.43, "asymmetry": 0.38, "isotope": "17O", "quadrupole_coupling_size_MHz": 2.13, "highest_NQR_line_MHz": 0.62}, "O3": {"Vzz_1e21_V_per_m2": 3.47, "asymmetry": 0.25, "isotope": "17O", "quadrupole_coupling_size_MHz": 2.15, "highest_NQR_line_MHz": 0.636}}}, "structure": {"cell": {"a": 5.735, "b": 5.77, "c": 9.946, "beta": 125.29}, "sites": [["Sr", "4e", 0.2435, 0.0303, 0.7496], ["In", "2a", 0, 0, 0], ["Nb", "2d", 0.5, 0, 0.5], ["O", "4e", 0.1909, 0.206, 0.4646], ["O", "4e", 0.2578, 0.7258, 0.4622], ["O", "4e", 0.3301, 0.0163, 0.2605]], "relaxed_in": "r²SCAN", "starting_structure": "a measured one from the Crystallography Open Database"}, "ground_state": {"method": "r²SCAN", "program": "dft", "energy_above_hull_meV_per_atom": 0, "magnetic_order": "none"}, "notes_on_the_results": {"notes": ["By Löwdin's projections, In's p orbital along the axis of Vzz holds 0.41 electrons, and the two across it 0.42 each on average. These counts move charge from anions to cations, so they compare only between sites with like neighbours, and to about 0.03 electron. So small an imbalance says little about the gradient.", "The remaining notes are on the crystal's structure and ground state.", "Learned potentials relaxed some other structures of this formula and put them higher, and DFT didn't calculate them, so one may still be lower."]}, "run_times": {"this_property": ["r²SCAN single point with electric field gradients (20 atoms, 150 k-points): 6 s on 16 vCPUs (AMD EPYC).", "r²SCAN single point (20 atoms, 150 k-points): 7 s on 16 vCPUs (AMD EPYC).", "Together these used 3.5 vCPU-minutes."]}}